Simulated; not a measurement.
{"formula": "Sr4Sn4O11", "space_group": "P1", "property": "Seebeck coefficient against doping and temperature", "of": {"carriers": "holes"}, "method": {"name": "Boltzmann equation at a constant relaxation time, on HSE06's bands with spin–orbit coupling, as our own script fitted them to its levels and r²SCAN's", "program": "The DFT code and BoltzTraP2 26.3.1", "known_error": "In our only tests with gaps over 1 eV in r²SCAN, on three oxides and TiCoSb, whose gaps reach 2.2 eV, it fell short of all 14 measured coefficients, typically by a third. Our checks add no k-points between the lines that a note describes, so a value can occasionally be off by several times what they show, above all where many bands cross near an edge, as in a supercell."}, "notes": ["Each mass is that of one parabolic band with as many holes and the same conductivity or Seebeck coefficient.", "While one sign of carrier conducts, the coefficient depends on how the relaxation time changes with energy, and not on its length. The second set of values has scattering in proportion to the density of states, which in doped crystals missed measurements by more, nearly always falling short, and sometimes had the wrong sign.", "The highest power factor is sought among the dopings of 10¹⁷ to 10²¹ per cm³ that give the coefficient the carriers' own sign, and leave the Fermi level within 0.5 eV of the gap.", "Doping only moves the Fermi level in the static crystal's bands, which is crude at 10²¹ per cm³. Phonon drag and polarons are left out, and whether the crystal can be so doped or so heated isn't calculated.", "The remaining notes are on the crystal's structure and ground state.", "The gap of an oxide of Zn, Cd, In or tetravalent Sn in r²SCAN is often half the real one."], "caution": "Some of these results are doubtful; see the notes after them.", "values": {"net_doping_per_cm3": [1e+18, 1e+19, 1e+20, 1e+21], "seebeck_coefficient_microvolt_per_K": {"300 K": [532, 335, 149, 23], "600 K": [604, 406, 210, 47], "900 K": [642, 444, 247, 70]}, "seebeck_coefficient_with_scattering_by_density_of_states_microvolt_per_K": {"300 K": [491, 297, 128, 12], "600 K": [580, 382, 191, 26], "900 K": [620, 422, 226, 43]}, "seebeck_coefficient_by_axis_microvolt_per_K": {"best conducting": {"300 K": [533, 336, 149, 20], "600 K": [602, 404, 207, 43], "900 K": [638, 440, 242, 66]}, "second": {"300 K": [536, 339, 153, 26], "600 K": [610, 412, 217, 52], "900 K": [651, 452, 255, 76]}, "third": {"300 K": [477, 279, 91, null], "600 K": [546, 348, 156, null], "900 K": [591, 393, 200, null]}}, "conductivity_over_relaxation_time_1e18_per_ohm_m_s": {"300 K": [0.031, 0.31, 3.0, 24], "600 K": [0.029, 0.29, 2.9, 23], "900 K": [0.028, 0.28, 2.7, 22]}, "conductivity_over_relaxation_time_by_axis_1e18_per_ohm_m_s": {"best conducting": {"300 K": [0.056, 0.56, 5.5, 40], "600 K": [0.053, 0.53, 5.2, 39], "900 K": [0.049, 0.49, 4.8, 37]}, "second": {"300 K": [0.034, 0.34, 3.4, 31], "600 K": [0.034, 0.34, 3.3, 30], "900 K": [0.033, 0.33, 3.3, 29]}, "third": {"300 K": [0.003, 0.029, 0.21, null], "600 K": [0.0018, 0.018, 0.15, null], "900 K": [0.0013, 0.013, 0.12, null]}}, "undoped_seebeck_coefficient_microvolt_per_K": {"900 K": -7}, "undoped_seebeck_coefficient_with_scattering_by_density_of_states_microvolt_per_K": {"900 K": 323}, "undoped_seebeck_coefficient_by_axis_microvolt_per_K": {"best conducting": {"900 K": -33}, "second": {"900 K": 106}, "third": {"900 K": -798}}, "undoped_conductivity_over_relaxation_time_1e18_per_ohm_m_s": {"900 K": 5.1e-05}, "undoped_conductivity_over_relaxation_time_by_axis_1e18_per_ohm_m_s": {"best conducting": {"900 K": 8.4e-05}, "second": {"900 K": 6.3e-05}, "third": {"900 K": 6.3e-06}}, "undoped_carriers_of_each_sign_per_cm3": {"900 K": 940000000000000.0}, "fermi_level_below_the_valence_band_top_eV": {"300 K": [-0.09, -0.03, 0.04, 0.3], "600 K": [-0.24, -0.12, 0.01, 0.3], "900 K": [-0.41, -0.23, -0.04, 0.29]}, "conductivity_mass_in_electron_masses": {"300 K": [0.91, 0.91, 0.93, 1.2], "600 K": [0.96, 0.96, 0.98, 1.2], "900 K": [1.0, 1.0, 1.0, 1.3]}, "seebeck_mass_in_electron_masses": {"300 K": [1.4, 1.3, 1.3, 0.76], "600 K": [1.2, 1.2, 1.1, 0.79], "900 K": [1.1, 1.1, 1.0, 0.8]}, "highest_power_factor_over_relaxation_time_1e10_W_per_m_K2_s": {"300 K": 6.7, "600 K": 13, "900 K": 19}, "doping_at_that_power_factor_per_cm3": {"300 K": 9e+19, "600 K": 2e+20, "900 K": 2e+20}, "seebeck_coefficient_at_that_power_factor_microvolt_per_K": {"300 K": 155, "600 K": 169, "900 K": 173}, "gap_of_these_bands_eV": 1.93}, "structure": {"cell": {"a": 5.747, "b": 5.7, "c": 8.214, "alpha": 89.32, "beta": 90.28, "gamma": 88.17}, "sites": [["Sr", "1a", 0, 0, 0], ["Sr", "1a", 0.005, 0.0402, 0.4917], ["Sr", "1a", 0.5056, 0.5621, 0.4919], ["Sr", "1a", 0.5125, 0.5194, 0.0011], ["Sn", "1a", 0.0113, 0.5227, 0.246], ["Sn", "1a", -0.0056, 0.5351, 0.747], ["Sn", "1a", 0.491, 0.0545, 0.7406], ["Sn", "1a", 0.5094, 0.0286, 0.2449], ["O", "1a", 0.0768, 0.531, -0.0051], ["O", "1a", 0.2262, 0.8054, 0.2761], ["O", "1a", 0.2371, 0.7741, 0.7084], ["O", "1a", 0.2952, 0.3114, 0.2906], ["O", "1a", 0.4427, 0.0465, 0.0028], ["O", "1a", 0.5812, -0.0035, 0.4863], ["O", "1a", 0.7291, 0.7407, 0.2074], ["O", "1a", 0.7179, 0.758, 0.7822], ["O", "1a", 0.8205, 0.2385, 0.7722], ["O", "1a", 0.7966, 0.2431, 0.2139], ["O", "1a", 0.9478, 0.5096, 0.4964]], "relaxed_in": "r²SCAN", "starting_structure": "a calculated one from the Open Quantum Materials Database"}, "ground_state": {"method": "r²SCAN", "program": "dft", "energy_above_hull_meV_per_atom": 76, "magnetic_order": "none"}, "notes_on_the_results": {"notes": ["The bands are r²SCAN's, corrected by a fit to HSE06's own levels at 40 k-points. Near the edges the fit misses a point that is left out of it by about 1 meV, on average.", "The bands have a gap of 1.93 eV, against a gap of 1.47 eV in r²SCAN with spin–orbit coupling.", "Within 0.3 eV of their top, the valence bands have maxima at the zone-boundary point k = (0.5, 0.5, 0) (one valley). Here k is in the reciprocal axes of the conventional cell. Valleys with a barrier of under 15 meV between them count as one. Where two bands cross, the interpolation can make the crossing look like a valley.", "The sums count the calculated bands' states within 1.2 eV of the band edges, with BoltzTraP2's limit on the Fermi function's argument (fd._FD_XMAX) set to 60. For the second set, our script finds the mean squared velocity at each energy in bins of 0.005 meV, on up to eight randomly shifted k-meshes.", "BoltzTraP2 interpolated the bands from 1,264 k-points that symmetry leaves distinct, and misses further points near the edges by about 1 meV. The crystal's lattice planes lie up to 8.2 Å apart, so each k-point near a band edge was put on a line of 12 across the zone, at right angles to those planes. As a check, the sums were repeated with lines of half as many, and with a Fourier series that is smoother from one line to the next, each time with other random shifts. That changes the given tables of Seebeck coefficients and conductivities by 1% or less, with a coefficient's size taken as at least 86 μV/K and at most 500. The values along an axis are null wherever it conducts under 2% as well as the best, since the fit's errors of a few meV can exceed the bands' own dispersion along it.", "The undoped values hang on the gap, and the coefficient above all on the assumption that electrons and holes have the same relaxation time. At 900 K the two sets disagree even in its sign, so the bands alone don't settle it. At 900 K they hold only for a perfect crystal, since a real one's defects can outnumber so few carriers. At 300 and 600 K so few carriers cross the gap that they aren't given.", "The values without an axis are for grains of all orientations side by side. In so low a symmetry the axes are the conductivity's principal ones, which are found anew at each doping and temperature. It can conduct under 5% as well along the third as it does at best, so the coefficient there is of little use."]}, "run_times": {"this_property": ["r²SCAN+SOC single point with band energies, 9 runs (19 atoms, 36 k-points): from 24 s (bands at 10 k-points) to 82 s (bands at 89 k-points) on 16 vCPUs (AMD EPYC), summing to 9.9 min.", "Gaussian-process model of a hybrid's correction to the bands, 3 runs: 2 s each on 4 vCPUs (AMD EPYC), summing to 6 s.", "HSE06+SOC single point with band energies, 3 runs (19 atoms, 18 k-points, light settings): from 91 s to 2.3 min (both of those: bands at 9 k-points) on 32 vCPUs (AMD EPYC), summing to 5.4 min.", "r²SCAN+SOC single point with band energies, 7 runs (19 atoms, 36 k-points): from 83 s (bands at 94 k-points) to 2.1 min (bands at 95 k-points) on 16 vCPUs (Intel Xeon), summing to 12 min.", "BoltzTraP2, band interpolation and Boltzmann transport, 3 runs (19 atoms, 6 bands): from 10 s to 17 s (both of those: 1,264 irreducible k-points) on 4 vCPUs (AMD EPYC), summing to 37 s.", "BoltzTraP2, band interpolation and search for valleys (19 atoms, 6 bands, 608 irreducible k-points): 4 s on 4 vCPUs (AMD EPYC).", "Together these used 8.9 vCPU-hours."]}}